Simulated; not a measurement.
{"formula": "BeTe", "space_group": "F-43m", "property": "electronic permittivity and Born charges", "method": {"name": "HSE06 perturbation theory, with the ions held, on the structure from r²SCAN", "program": "dft", "known_error": "In our tests of HSE06 on 19 crystals without moments, the electronic permittivity was typically 2% from the measured one, and at worst 35% too low."}, "notes": ["The indices and the reflectance, at normal incidence, hold well below the gap and above the vibrations, and the polarisability is by Clausius and Mossotti's relation.", "The structure's stability wasn't tested in HSE06.", "The values leave out spin–orbit coupling.", "The remaining notes are on the crystal's structure and ground state.", "The gap in r²SCAN is typically 20 to 30% too narrow, by our tests.", "With spin–orbit coupling a gap in r²SCAN is usually too narrow, so it needn't be nearer the real one than the gap without."], "structure": {"cell": {"a": 5.658}, "sites": [["Be", "4a", 0, 0, 0], ["Te", "4c", 0.25, 0.25, 0.25]], "relaxed_in": "r²SCAN", "starting_structure": "a calculated one from the Materials Project"}, "values": {"electronic_permittivity": 6.78, "refractive_index": 2.6, "principal_refractive_indices": [2.605, 2.605, 2.605], "birefringence": 0.0, "reflectance_below_the_gap": 0.198, "electronic_polarisability_Å3_per_formula_unit": 7.12, "electronic_permittivity_tensor": [[6.78, 0, 0], [0, 6.78, 0], [0, 0, 6.78]], "born_charges_e": [{"site": "Be", "mean": 1.42}, {"site": "Te", "mean": -1.42}]}, "measured": ["Measured: electronic permittivity 7 (zinc blende, 298 K, infrared reflection).", "Measured: refractive index 2.65 (at 589 nm)."], "ground_state": {"method": "r²SCAN", "program": "dft", "energy_above_hull_meV_per_atom": 0, "magnetic_order": "none"}, "run_times": {"this_property": ["HSE06 single point (2 atoms, 4×4×4 k-mesh): 5 s on 16 vCPUs (Intel Xeon).", "HSE06 DFPT permittivity and Born charges with their ground state (2 atoms, 4×4×4 k-mesh, 6×6×6 k-mesh for the field's response in a reduced basis, 3×3×3 k-mesh for the exact exchange in that response): 25 s on 16 vCPUs (AMD EPYC).", "Together these used 8.0 vCPU-minutes."]}}